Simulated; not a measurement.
{"title": "On bare bixbyite Sc₂O₃(111), one Sc atom takes 2 OCH₃", "sort": "removal by an acid", "process": "A model of a step in thermal atomic layer etching. Materials and reagents are varied systematically, so this pair needn't be a known or workable etch.", "surface": "bare bixbyite Sc₂O₃(111). The reacting atom is one of the top Sc atoms, chosen for its low coordination. It starts with 5 O as neighbours.", "notation": "Each energy is that of its equation's right side less the left, so it's negative where energy is released. What isn't in square brackets is a gas.", "series": [{"series": "On oxides, a metal atom takes 2 OCH₃", "what_changes": "the surface", "here": "bare bixbyite Sc₂O₃(111)"}, {"series": "On the (111) face of a bixbyite oxide, a metal atom takes 2 OCH₃", "what_changes": "the compound", "here": "Sc₂O₃"}, {"series": "On bare bixbyite Sc₂O₃(111), one Sc atom takes 2 of an anionic ligand", "what_changes": "the ligand", "here": "OCH₃"}, {"series": "On bare bixbyite Sc₂O₃(111), one Sc atom takes one OCH₃ after another", "what_changes": "their number", "here": 2}], "method": {"slab": "The slab was cut from the crystal, at r²SCAN+rVV10's lattice, as a stoichiometric and nonpolar one whose ending the learned potential PET-MAD chose. Both its sides were relaxed in r²SCAN+rVV10 before its lowest atoms were held. For this record DFT relaxed all but the 34 held atoms of the slab's 120 (Sc₄₈O₇₂), in a periodic cell of 13.88 by 13.88 Å at 60° (1.67 nm²) that is 27.5 Å high.", "dft": "Plane-wave PAW DFT in our DFT code, with a cutoff of 570 eV (around which the plane waves fade out), the Γ point alone, Gaussian smearing of 0.02 eV and a dipole correction. Each gas is one molecule in a box, at the same cutoff. Structures were converged on r²SCAN+rVV10's own forces, to 0.03 eV/Å unless a doubt says otherwise, by our optimiser, in which a learned potential only chooses the next point. Each energy is then a single point with a search for lower electronic states, magnetic ones included. The values in HSE06-D3(BJ), rev-vdW-DF2, RPBE and ωB97M-V are such single points on r²SCAN+rVV10's structures, and not those methods' own minima or saddles. RPBE has no dispersion term, so can put a state that dispersion binds, as it does a large adsorbed molecule, far too high.", "search": "Each changed surface was searched with the potential PET-MAD-S 1.6, learned from r²SCAN without spin, with D3(BJ) added, in 432 to 768 relaxations from random starts, short hot dynamics, ligands placed anew, hops of anions and hops of protons. Only forms in which every ligand is whole and bonded to the reacting atom, and no other metal atom has moved by over 1.6 Å, were counted. Those counts include a deeper search, from new starts and with more moves of anions, for the surface with 1 OCH₃ on its Sc atom and 1 H on its O atoms and the surface with 2 OCH₃ on its Sc atom and 2 H on its O atoms. Molecules' shapes and spins were searched with the learned potential OrbMol-v2. DFT relaxed the lowest one or few of each, and its own lowest is given. A lower form may exist."}, "known_errors": ["This sort missed our check against whether acetylacetone etches oxide powders continuously, a little or not at all, which tests only an order. Over 9 cases, the energy of an atom's whole removal from one flat face in r²SCAN+rVV10 put 7 of 20 like pairs (35%) in the measured order, where the mark was 75% and chance gives 50%. So these energies alone don't tell which oxides an acid etches. No other acid was tested. Split afterwards, 4 of 6 pairs of one valence were right, but only 3 of the other 14. The likely reason is that these energies lack the entropy of the gas that is used up, and so favour a metal that takes more ligands.", "A search with twice the effort and another seed led DFT to a form of one of the changed surfaces over 0.1 eV lower in 11 of 46 repeated cases (by up to 1.33 eV). Those repeats were made without any deeper search. On halides, slabs with 1.5 to 2.1 times the atoms changed 12 cases' energies by 0.076 eV on average (2.1% of their mean size), and by at most 0.22. VASP, on the same structures and where it found the same total moments, changed 26 cases' energies by 0.035 eV on average (1.3% of their mean size), and by at most 0.18. A finer k-mesh changed 24 cases' energies by 0.007 eV on average (0.2% of their mean size), and by at most 0.08.", "With two or more ligands on the atom, one search alone can miss a far lower form. ", "Molecules and crystals passed our check of the changes between like cases, against measured or tabulated enthalpies, which include the vibrations that these energies lack. r²SCAN+rVV10's mean errors, with their shares of the enthalpies' mean size, were 0.17 eV (5%) for 19 sublimations of halides, 0.10 eV (9%) for 13 gaseous dimers and adducts, 0.31 eV (33%) for 9 gas reactions that each exchange two to four F for Cl (half of it from InF₃ alone) and 0.33 eV (35%) for 4 reactions that form gaseous acetylacetonates. In the first two groups its values mostly lie above the enthalpies. On r²SCAN+rVV10's structures the four shares were 4, 8, 50 and 52% in HSE06-D3(BJ); 11, 10, 39 and 46% in rev-vdW-DF2; 43, 42, 41 and 53% in RPBE; 4, 5, 35 and 24% in ωB97M-V.", "Energies are electronic ones, extrapolated to no smearing, with no zero-point, thermal or entropy terms and no spin–orbit coupling. They hold for this slab and coverage, and the slab's size wasn't varied for this case.", "These are differences between minima. No barrier was calculated, nor any decomposition of the ligands, and each gas is the one written molecule, though some would condense or form larger ones."], "values": [{"quantity": "energy to take up the last ligand from its acid", "definition": "[the surface with 1 OCH₃ on its Sc atom and 1 H on its O atoms] + CH₃OH → [the surface with 2 OCH₃ on its Sc atom and 2 H on its O atoms]", "eV": {"r²SCAN+rVV10": -1.42, "HSE06-D3(BJ)": -1.35, "rev-vdW-DF2": -1.24, "RPBE": -0.6, "ωB97M-V": -1.46}, "agreement": "The 4 methods with dispersion agree on the sign, and span 0.22 eV, or 15% of r²SCAN+rVV10's value. RPBE, without dispersion, has the same sign as r²SCAN+rVV10."}], "notes": ["With 1 OCH₃, 1 of the surface's own O has changed site. That state's energy includes this, on which the methods can differ much.", "In the search for the surface with 2 OCH₃ on its Sc atom and 2 H on its O atoms, the learned potential met a form 0.36 eV below its own lowest, in which a ligand was no longer bonded to the reacting atom, and which DFT didn't calculate. That form was passed over, so the state may be metastable.", "With 2 OCH₃, 2 of the surface's own O have changed site. That state's energy includes this, on which the methods can differ much."], "states": {"about": "All of these are r²SCAN+rVV10's, unless a key names another method. An atom's number is its place in the cell, and a bonded neighbour is any atom within about 1.3 times the sum of the covalent radii. A slab's gap and edges are those of the whole thin slab at its k-points, surface states and underside included, so they aren't the material's own. The dipole is the whole cell's, and is positive where its positive end is on top. Numbers differ from state to state. Positions are those of the reacting atom, its ligands and their bonded neighbours, or of the atoms around a vacancy, with the vacuum along +z.", "each": [{"state": "the starting surface", "formula": "Sc₄₈O₇₂", "bonded_neighbours_Å": {"Sc23": "O100 2.03, O74 2.04, O104 2.08, O101 2.09, O83 2.23"}, "bonds_that_tie_it_to_the_surface_Å": {"Sc23": [2.03, 2.04, 2.08, 2.09, 2.23]}, "bader_charges_e": {"Sc23": 2.08}, "gap_eV": {"r²SCAN+rVV10": 4.13, "HSE06-D3(BJ)": 5.11}, "band_edges_from_the_vacuum_eV": {"r²SCAN+rVV10": {"highest_filled": -6.4, "lowest_empty": -2.27}, "HSE06-D3(BJ)": {"highest_filled": -7.08, "lowest_empty": -1.97}}, "dipole_e_Å": 0.0, "positions_Å": "Sc23 18.87 11.12 12.78; O74 19.23 11.01 10.78; O83 17.01 12.08 12.01; O100 17.41 9.79 13.26; O101 19.23 13.15 13.15; O104 20.63 10.08 13.15"}, {"state": "the surface with 1 OCH₃ on its Sc atom and 1 H on its O atoms", "formula": "Sc₄₈CH₄O₇₃", "other_starts_relaxed_by_dft_lie_higher_by_eV": [0.22, 0.35, 1.11, 1.11, 1.13, 1.24], "bonded_neighbours_Å": {"Sc23": "O101 2.00, O74 2.01, O104 2.08, O83 2.13, O122 2.21", "H121": "O100 0.96"}, "bonds_that_tie_it_to_the_surface_Å": {"Sc23": [2.0, 2.01, 2.08, 2.13]}, "ligands'_bonds_to_metal_atoms_Å": ["OCH₃: O122–Sc20 2.29, O122–Sc22 2.28, O122–Sc23 2.21"], "rise_from_its_starting_place_Å": -0.06, "bader_charges_e": {"Sc23": 2.07, "O122": -1.29, "sum over the ligands": -0.76}, "gap_eV": {"r²SCAN+rVV10": 4.14, "HSE06-D3(BJ)": 5.11}, "dipole_e_Å": 0.28}, {"state": "the surface with 2 OCH₃ on its Sc atom and 2 H on its O atoms", "formula": "Sc₄₈C₂H₈O₇₄", "other_starts_relaxed_by_dft_lie_higher_by_eV": [1.89, 1.91, 1.93, 1.95], "bonded_neighbours_Å": {"Sc23": "O101 1.97, O74 1.98, O83 2.03, O121 2.19, O126 2.27", "H131": "O104 0.96", "H132": "O100 0.96"}, "bonds_that_tie_it_to_the_surface_Å": {"Sc23": [1.97, 1.98, 2.03]}, "ligands'_bonds_to_metal_atoms_Å": ["OCH₃: O121–Sc20 2.30, O121–Sc22 2.29, O121–Sc23 2.19", "OCH₃: O126–Sc23 2.27, O126–Sc37 2.40, O126–Sc43 2.22"], "rise_from_its_starting_place_Å": -0.07, "bader_charges_e": {"Sc23": 2.06, "O121": -1.29, "O126": -1.28, "sum over the ligands": -1.54}, "gap_eV": {"r²SCAN+rVV10": 4.16, "HSE06-D3(BJ)": 5.12}, "band_edges_from_the_vacuum_eV": {"r²SCAN+rVV10": {"highest_filled": -5.85, "lowest_empty": -1.69}, "HSE06-D3(BJ)": {"highest_filled": -6.52, "lowest_empty": -1.4}}, "dipole_e_Å": 0.53, "positions_Å": "Sc20 17.09 7.81 12.51; Sc22 15.52 10.84 12.87; Sc23 18.83 11.23 12.71; Sc37 20.98 7.86 12.67; Sc43 22.67 10.82 12.72; O74 19.35 10.97 10.82; O83 17.09 11.87 11.87; O100 16.08 12.64 14.05; O101 19.20 13.12 13.15; O104 22.62 7.57 14.06; O121 17.43 9.81 13.61; C122 17.44 9.53 15.02; H123 17.74 10.42 15.58; H124 16.44 9.23 15.35; H125 18.13 8.72 15.23; O126 20.68 10.13 13.41; C127 20.78 10.26 14.83; H128 21.83 10.40 15.15; H129 20.22 11.13 15.19; H130 20.41 9.36 15.34; H131 22.62 7.21 14.95; H132 15.82 12.84 14.96"}, {"state": "CH₃OH", "formula": "CH₄O", "bonded_neighbours_Å": {"H1": "O2 0.96"}, "bader_charges_e": {"H1": 0.56, "O2": -1.11}}]}, "run_times": ["r²SCAN+rVV10 relaxation in our DFT code, with the learned potential PET-MAD choosing the steps, 13 runs (120 to 132 atoms): 40 to 291 s each on 16 vCPUs (AMD EPYC, Intel Xeon).", "r²SCAN+rVV10 single point in our DFT code, with a search for lower electronic states, 13 runs (120 to 132 atoms): 96 to 414 s each on 16 vCPUs (AMD EPYC, AMD EPYC 9755, Intel Xeon, Intel Xeon 6975P-C, Intel Xeon Platinum 8488C).", "search for low forms with the learned potential PET-MAD and D3(BJ), 6 runs (122 to 132 atoms): 1,808 to 6,312 s each on 16 vCPUs (AMD EPYC).", "search for low forms with the learned potential PET-MAD and D3(BJ) (120 atoms): 2,030 s on 32 vCPUs (Intel Xeon).", "rev-vdW-DF2 single point in our DFT code, with a search for lower electronic states, 3 runs (120 to 132 atoms): 44 to 135 s each on 16 vCPUs (AMD EPYC, AMD EPYC 9755).", "RPBE single point in our DFT code, with a search for lower electronic states, 3 runs (120 to 132 atoms): 34 to 107 s each on 16 vCPUs (AMD EPYC, Intel Xeon).", "HSE06-D3(BJ) single point in our DFT code, with a search for lower electronic states (120 atoms): 22 s on one H200.", "ωB97M-V single point in our DFT code, with a search for lower electronic states (120 atoms): 44 s on one H200.", "HSE06-D3(BJ) single point in our DFT code, with a search for lower electronic states, 2 runs (126 to 132 atoms): 23 to 25 s each on one H100.", "ωB97M-V single point in our DFT code, with a search for lower electronic states, 2 runs (126 to 132 atoms): 54 to 57 s each on one H100.", "search for a molecule's low forms with the learned potential OrbMol-v2 (6 atoms): 9 s on 8 vCPUs (Intel Xeon).", "r²SCAN+rVV10 relaxation of a molecule in our DFT code, with the learned potential OrbMol-v2 choosing the steps (6 atoms): 14 s on 16 vCPUs (AMD EPYC).", "r²SCAN+rVV10 single point of a molecule in our DFT code, with a search for lower electronic states (6 atoms): 38 s on 8 vCPUs (AMD EPYC).", "rev-vdW-DF2 single point of a molecule in our DFT code, with a search for lower electronic states (6 atoms): 20 s on 8 vCPUs (AMD EPYC).", "RPBE single point of a molecule in our DFT code, with a search for lower electronic states (6 atoms): 15 s on 8 vCPUs (AMD EPYC).", "HSE06-D3(BJ) single point of a molecule in our DFT code, with a search for lower electronic states (6 atoms): 24 s on 8 vCPUs (AMD EPYC).", "ωB97M-V single point of a molecule in our DFT code, with a search for lower electronic states (6 atoms): 80 s on 8 vCPUs (AMD EPYC)."]}